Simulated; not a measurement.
{"formula": "CdSnP2", "space_group": "I-42d", "property": "point defect", "of": {"defect": "Li on Cd's site"}, "method": {"name": "r²SCAN+rVV10 supercell at one k-point, searched from several starting structures in PBEsol, corrected for its size, and set against HSE06's band edges", "program": "VASP 6.6.1, with our DFT code for the band edges and the permittivity, and pydefect 0.10.1 for the correction", "known_error": "Twenty-four acceptors' levels were 0.26 eV from measured ones on average, and mostly too deep; formation energies were 0.5 eV off for Schottky and Frenkel pairs, nearly all in halides, and a like calculation of neutral oxygen vacancies was 0.8 eV off."}, "notes": ["Charges from +1 to −1 were calculated, in a supercell of 48 atoms whose images lie 11.0 Å apart. There, at one mean-value k-point, away from Γ, VASP relaxed eight defect structures with PBEsol, and then, with r²SCAN+rVV10, the best at each charge that the defect held. A relaxation stops, often at its first step in the second functional, once it is predicted to gain under 4 meV more in the first or 8 meV in the second, and that gain is counted. One that runs out of steps may have up to 50 meV left. The size correction (after Kumagai and Oba) uses a static permittivity of 13.2 to 13.4 by axis.", "Only the nearest neighbours are listed, so longer bonds may be left out."], "caution": "Some of these results are doubtful; see the notes after them.", "values": {"host_band_gap_eV": 1.2, "stable_charges": [0, -1], "transition_levels": [{"charges": "0/-1", "above_valence_band_eV": 0.03, "below_conduction_band_eV": 1.17, "kind": "shallow acceptor"}], "formation_energy_with_fermi_level_at_valence_band_top_eV": {"0": 1.1, "-1": 1.13}, "formation_energy_with_fermi_level_in_mid_gap_eV": 0.53, "growth_for_these_energies": {"favours_the_defect": "most", "chemical_potentials_from_elements_at_0_K_eV": {"Li": -1.14, "Cd": -0.4}, "in_equilibrium_with": ["solid LiP₂ (structure by analogy)", "solid LiCdP from OQMD", "solid SnP from our own calculations"]}}, "structure": {"cell": {"a": 5.91, "c": 11.553}, "sites": [["Cd", "4a", 0, 0, 0], ["Sn", "4b", 0, 0, 0.5], ["P", "8d", 0.2571, 0.25, 0.125]], "relaxed_in": "r²SCAN+rVV10", "starting_structure": "a calculated one from the Materials Project"}, "ground_state": {"method": "r²SCAN+rVV10", "program": "our DFT code", "energy_above_hull_meV_per_atom": 0, "magnetic_order": "none"}, "notes_on_the_results": {"notes": ["Aligned by the mean electrostatic potential, HSE06's valence-band top lies 0.24 eV below r²SCAN+rVV10's, and its conduction-band bottom 0.15 eV above r²SCAN+rVV10's, whose gap is 0.81 eV with the supercell's settings. These values leave out spin–orbit coupling, which hardly changes the ground state's gap. Unless it is said below, a deep level stays put while those edges move, so its depth changes by that edge's shift.", "The level (0/−1) is shallow: no deeper state of its hole was found by a search that began in PBEsol, and a hydrogen-like model with a calculated band mass of 0.39 free-electron masses binds it by roughly 0.03 eV.", "At a charge of −1, it has 4 P at 2.46 Å, where Cd had 4 P at 2.56 Å.", "These numbers aren't settled, and are only for information. With the Fermi level at the valence-band top, the formation energy came out at 2.51 eV at a charge of +1.", "With the Fermi level less than 0.07 eV below the conduction-band bottom its energy is below zero, so it would form until it had pushed the Fermi level back.", "The remaining notes are on the crystal's structure and ground state.", "At its size, the gap in r²SCAN+rVV10 is typically 20 to 40% too narrow, by our tests, and can be under half the real one."]}, "run_times": {"this_property": ["Our DFT code, r²SCAN single point, 2 runs (8 atoms): 8 s (75 k-points) and 13 s (200 k-points) on 4 vCPUs (AMD EPYC).", "Our DFT code, r²SCAN single point with band energies, 3 runs (8 atoms): from 8 s (5×5×5 k-mesh, bands at 4 k-points) to 20 s (147 k-points, bands at 70 k-points) on 4 vCPUs (AMD EPYC), summing to 37 s.", "Our DFT code, HSE06 single point (8 atoms, 75 k-points): 27 s on 16 vCPUs (AMD EPYC).", "Our DFT code, r²SCAN DFPT Γ-point phonons, permittivity and Born charges with their ground state (8 atoms, 147 k-points, 147-point k-mesh for the density and further k-points of its own for the field's response): 46 s on 16 vCPUs (AMD EPYC).", "pydefect, finite-size charge corrections, 7 runs: 2 to 3 s each on 4 vCPUs (AMD EPYC), summing to 18 s.", "Its runs, timed or not, include those on the perfect crystal, and any on an element, but not those behind its hull of competing phases."]}}